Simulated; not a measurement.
{"formula": "ScGe2", "space_group": "Cmcm", "property": "orbital make-up of the electronic states", "method": {"name": "r²SCAN, with Löwdin's projections of the states", "program": "our DFT code", "known_error": "In our tests on 61 crystals, our DFT code and VASP agreed within 0.05 eV on a centre and 1 point on a share nine times in ten, but another choice of orbitals often changes a share by 10 to 60% of itself, and typically moves a centre by 0.1 eV, or by 0.3 for an early metal's d and 0.7 for a metal's p."}, "notes": ["Our DFT code projects the states on free atoms' orbitals, made orthogonal by Löwdin's method, and our own script averages over energy, so counts and shares are approximate.", "A shell's centre is the mean energy of the middle 80% of its filled states, over all its element's atoms, and its marks are the means around their 10% and 90% points. Its count includes its share of the bonds, so a formally empty shell has one too.", "Energies are from the Fermi level, and states are counted down to −17 eV. A shell may have gaps between its marks, so its centre is a mean and needn't be a level. Weight in a distant band can pull a mark far out, and the centre too.", "Densities of states are of both spins, and are converged to about 5%, except beside narrow peaks and in dips. Those at the Fermi level are averaged over about 0.1 eV, so beside a steep edge they take in its tail.", "The rest of the states lies in shells that aren't named, such as most elements' outer s, or in no orbital, as between the atoms. Most metals' empty p shells aren't projected on, so their neighbours' counts and shares take in part of that weight.", "The d shell of Sc is wide enough to take in part of the neighbours' states, so its weight in the filled states and at the Fermi level can be too high."], "structure": {"cell": {"a": 3.862, "b": 15.096, "c": 3.786}, "sites": [["Sc", "4c", 0, 0.103, 0.25], ["Ge", "4c", 0, 0.4444, 0.25], ["Ge", "4c", 0, 0.7482, 0.25]], "relaxed_in": "r²SCAN", "starting_structure": "a calculated one from the Materials Project"}, "values": {"filled_shells": {"Sc 3d": {"electrons_per_atom": 2.0, "centre_eV": -1.93, "lower_mark_eV": -6.9, "upper_mark_eV": -0.3}, "Ge 4s": {"electrons_per_atom": 1.4, "centre_eV": -8.3, "lower_mark_eV": -11.2, "upper_mark_eV": -3.4}, "Ge 4p": {"electrons_per_atom": 2.8, "centre_eV": -3.03, "lower_mark_eV": -8.1, "upper_mark_eV": -0.7}}, "states_at_the_fermi_level_per_eV_per_atom": 0.37, "mean_states_per_eV_per_atom_in_ranges_from_the_fermi_level": {"−1.5 to 0 eV": 0.56, "−0.3 to 0 eV": 0.44, "0 to 0.3 eV": 0.35, "0 to 1.5 eV": 0.31}, "shares_at_the_fermi_level_percent": {"Sc 3d": 46, "Ge 4p": 46, "Ge 4s": 5, "the rest": 3}, "states_at_the_fermi_level_per_eV_per_atom_of_its_element": {"Sc 3d": 0.51, "Ge 4s": 0.03, "Ge 4p": 0.25}}, "ground_state": {"method": "r²SCAN", "program": "our DFT code", "energy_above_hull_meV_per_atom": 21, "magnetic_order": "none"}, "notes_on_the_results": {"notes": ["Within 1.5 eV of the Fermi level the density of states, per eV and atom and averaged over about 0.1 eV, is highest (0.63) at −1.15 eV. Within 1.5 eV of the Fermi level it is lowest (0.22) at +1.10 eV.", "The remaining notes are on the crystal's structure and ground state.", "An estimate puts this formula's other structure higher. It rests on a stored DFT result in our DFT code's r²SCAN."]}, "run_times": {"this_property": ["Our DFT code, r²SCAN single point with density of states (6 atoms, 900 k-points, 5,508-point k-mesh for the density of states): 47 s on 16 vCPUs (Intel Xeon)."]}}